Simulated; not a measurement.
{"formula": "TaPd3", "space_group": "I4/mmm", "property": "relaxed structure and ground state", "method": {"name": "HSEsol", "program": "dft", "in_general": "The crystal is relaxed with density functional theory in a plane-wave PAW code, using HSEsol, a hybrid of PBEsol with a quarter of exact exchange at short range, with spin. DFT starts from a learned potential's guess (PET-MAD or PET-OMat) where that lies near the starting structure, and from the starting structure too where the guess goes far. A few collinear magnetic orders are tried wherever a moment survives, and the relaxation keeps the starting symmetry unless such an order lowers it. All this is at 0 K, for perfectly ordered crystals, without zero-point energy, spin–orbit coupling, a Hubbard U or long-range dispersion forces. Here r²SCAN relaxes each crystal first and searches its magnetic orders. HSEsol then relaxes it again on a coarser k-mesh, and its energy is corrected to the usual mesh by the change that r²SCAN shows between the two. In HSE06, where we tested it, that leaves an error of about 2 meV per atom in an insulator, and up to 20 in a metal. Where both functionals give a crystal no moments and a gap of over 0.15 eV, and r²SCAN shows that the coarser mesh displaces its structure, that is corrected in the same way.", "caveats": ["HSEsol keeps HSE06's screening length, which HSE06's authors chose partly by its agreement with 13 solids' measured band gaps."]}, "notes": ["HSEsol began from r²SCAN's result, and ran on a coarser k-mesh. Its energy is corrected to the usual mesh by the change that r²SCAN shows between the two, which in a metal leaves it uncertain by 5 to 20 meV per atom."], "structure": {"cell": {"a": 3.858, "c": 7.918}, "sites": [["Ta", "2a", 0, 0, 0], ["Pd", "2b", 0, 0, 0.5], ["Pd", "4d", 0, 0.5, 0.25]], "relaxed_in": "HSEsol", "starting_structure": "a measured one from the Crystallography Open Database", "before_relaxation": {"space_group": "I4/mmm", "cell": {"a": 3.88, "c": 7.978}, "sites": [["Ta", "2a", 0, 0, 0], ["Pd", "2b", 0, 0, 0.5], ["Pd", "4d", 0, 0.5, 0.25]]}}, "values": {"volume_Å3_per_atom": 14.73, "density_g_per_cm3": 14.1, "formation_energy_eV_per_atom": -0.615, "band_gap_eV": 0.0, "magnetic_order": "none"}, "measured": ["Measured at an unlisted temperature: a = 3.880 Å and c = 7.978 Å (Transactions of the Metallurgical Society of AIME 227, 1028, 1963; COD 1523443). The relaxed volume is 1.9% smaller."], "notes_on_the_results": {"notes": ["Relaxed TaPd₃: space group I4/mmm, 4 atoms in the primitive cell, 14.73 Å³ per atom, 14.10 g/cm³", "Neighbours: Ta has 12 Pd (4 at 2.73 and 8 at 2.76 Å) [cuboctahedron]. Pd1 has 4 Ta at 2.73 Å and 8 Pd at 2.76 Å [cuboctahedron]. Pd2 has 8 Pd (4 at 2.73 and 4 at 2.76 Å) and 4 Ta at 2.76 Å [cuboctahedron]. The shortest Ta–Ta distance is 3.86 Å.", "Formation energy: −0.615 eV per atom, from bcc Ta (space group Im-3m) and fcc Pd (space group Fm-3m, ferromagnetic in the lowest state that our search found in HSEsol, unlike the real metal).", "Magnetism: no moments. No lower state with moments came from a search in r²SCAN, or from a start with high spins in HSEsol.", "r²SCAN had relaxed the crystal to 15.18 Å³ per atom.", "Band gap (HSEsol): none, so it is a metal."]}, "run_times": {"this_calculation": ["r²SCAN single point, 10 runs: from 3 s (4 atoms, 600 k-points, light settings) to 13 s (4 atoms, 3,456 k-points) on 4 vCPUs, summing to 73 s.", "r²SCAN relaxation (4 atoms, 600 k-points, 3 steps): 6 s on 4 vCPUs (Intel Xeon 6975P-C).", "r²SCAN relaxation (4 atoms, 3,456 k-points, 4 steps): 12 s on 16 vCPUs (AMD EPYC).", "HSEsol single point, 3 runs (4 atoms, 432 k-points): from 49 s to 2.2 min (both of those: spin-polarised) on 16 vCPUs (AMD EPYC), summing to 4.0 min.", "HSEsol relaxation (4 atoms, 432 k-points, 5 steps): 2.8 min on 16 vCPUs (AMD EPYC).", "Together these used 1.9 vCPU-hours."]}}